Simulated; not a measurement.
{"series": "Exchange of hydroxide, oxide or water for L, with a charge of 0, to give Nb(V) with 2 × L, at a net charge of −1", "what_changes": "the ligand L", "about": "These values are gathered from the members' own records, and the series may have further members that aren't given here. A pair of members is compared in the methods that have both. The methods disagree on it if two put it in opposite orders, each by more than any stated margin, and it's otherwise too close to tell if one is within that margin. Signs are counted likewise. A percentage is null where the mean size is within the margin. Agreement between methods doesn't show that they're right.", "quantities": [{"quantity": "log₁₀ K of exchange, with 12 outer waters", "methods_and_checks": ["Single points in def2-TZVPD and SMD water, with any CCSD(T) in a local approximation (DLPNO) and near its basis limit, on B3LYP-D4's structures and vibrations of the lowest forms that a learned potential proposed, at 25 °C. Any CCSD(T) has ωB97M-V's outer waters. All methods share their arrangements, which scatter by about 6 kJ/mol a solute, so small differences between members may be chance. We found too few measured constants of this sort to check it. As a rough guide, this is the check of our binding constants. Against 553 binding constants that were measured, or follow from measured constants, ωB97M-V's values with 12 outer waters were 2.5 powers of ten off on average (50% of their mean size), with a mean error of +1.8.", "The local approximation can err more for a metal's oxo ions than for other species. On seven such reactions it was within 0.04 eV of canonical CCSD(T) for four, and off by 1.0, 2.2 and 2.3 powers of ten for the rest, the last being for HMnO₄'s pKa with no outer waters, which it puts at −2.0 against the canonical −4.3 (about 50% off)."], "members": [{"member": "fluoride, as HF", "note": "[NbOF(OH)₃(H₂O)]⁻ + HF ⇌ [NbOF₂(OH)₂(H₂O)]⁻ + H₂O.", "ωB97M-V": 8.3, "PBE0-D3(BJ)": 7.1, "r²SCAN-D4": 7.7, "CCSD(T)": 7.8}, {"member": "peroxide, as H₂O₂", "note": "[NbO(O₂)(OH)₂(H₂O)₂]⁻ + H₂O₂ ⇌ [NbO(O₂)₂(H₂O)₂]⁻ + 2 H₂O.", "ωB97M-V": 5.4, "PBE0-D3(BJ)": 7.2, "r²SCAN-D4": 6.3, "CCSD(T)": 7.0}], "agreement": {"margin": 0.5, "all methods": {"on_each_member's_sign": {"agree": 2, "disagree": 0}, "on_each_pair's_order": {"agree": 0, "disagree": 0, "too_close_to_tell": 1}}, "PBE0-D3(BJ) against ωB97M-V": {"on_each_member's_sign": {"agree": 2, "disagree": 0}, "on_each_pair's_order": {"agree": 0, "disagree": 0, "too_close_to_tell": 1}, "mean_difference": 0.3, "mean_absolute_difference_as_percent_of_the_mean_size": 21.9, "mean_absolute_difference_in_changes_between_members_as_percent_of_their_mean_size": 103.4}, "r²SCAN-D4 against ωB97M-V": {"on_each_member's_sign": {"agree": 2, "disagree": 0}, "on_each_pair's_order": {"agree": 1, "disagree": 0}, "mean_difference": 0.15, "mean_absolute_difference_as_percent_of_the_mean_size": 10.9, "mean_absolute_difference_in_changes_between_members_as_percent_of_their_mean_size": 51.7}, "CCSD(T) against ωB97M-V": {"on_each_member's_sign": {"agree": 2, "disagree": 0}, "on_each_pair's_order": {"agree": 1, "disagree": 0}, "mean_difference": 0.55, "mean_absolute_difference_as_percent_of_the_mean_size": 15.3, "mean_absolute_difference_in_changes_between_members_as_percent_of_their_mean_size": 72.4}}}, {"quantity": "log₁₀ K of exchange, with no outer waters", "methods_and_checks": ["Single points in def2-TZVPD and SMD water, with any CCSD(T) in a local approximation (DLPNO) and near its basis limit, on B3LYP-D4's structures and vibrations of the lowest forms that a learned potential proposed, at 25 °C. Each species' form was chosen by ωB97M-V, allowing for outer waters, and so needn't be its lowest without them, or in another method. We found too few measured constants of this sort to check it. As a rough guide, this is the check of our binding constants. Against 553 binding constants that were measured, or follow from measured constants, ωB97M-V's values with no outer waters were 9.3 powers of ten off on average (185% of their mean size), with a mean error of +9.3.", "The local approximation can err more for a metal's oxo ions than for other species. On seven such reactions it was within 0.04 eV of canonical CCSD(T) for four, and off by 1.0, 2.2 and 2.3 powers of ten for the rest, the last being for HMnO₄'s pKa with no outer waters, which it puts at −2.0 against the canonical −4.3 (about 50% off)."], "members": [{"member": "fluoride, as HF", "note": "[NbOF(OH)₃(H₂O)]⁻ + HF ⇌ [NbOF₂(OH)₂(H₂O)]⁻ + H₂O.", "ωB97M-V": 10.1, "PBE0-D3(BJ)": 9.6, "r²SCAN-D4": 10.0, "LC-ωPBE-D3(BJ)": 10.5, "CCSD(T)": 9.6}, {"member": "peroxide, as H₂O₂", "note": "[NbO(O₂)(OH)₂(H₂O)₂]⁻ + H₂O₂ ⇌ [NbO(O₂)₂(H₂O)₂]⁻ + 2 H₂O.", "ωB97M-V": 4.8, "PBE0-D3(BJ)": 5.6, "r²SCAN-D4": 5.8, "LC-ωPBE-D3(BJ)": 5.0, "CCSD(T)": 6.3}], "agreement": {"margin": 0.5, "all methods": {"on_each_member's_sign": {"agree": 2, "disagree": 0}, "on_each_pair's_order": {"agree": 1, "disagree": 0}}, "PBE0-D3(BJ) against ωB97M-V": {"on_each_member's_sign": {"agree": 2, "disagree": 0}, "on_each_pair's_order": {"agree": 1, "disagree": 0}, "mean_difference": 0.15, "mean_absolute_difference_as_percent_of_the_mean_size": 8.7, "mean_absolute_difference_in_changes_between_members_as_percent_of_their_mean_size": 24.5}, "r²SCAN-D4 against ωB97M-V": {"on_each_member's_sign": {"agree": 2, "disagree": 0}, "on_each_pair's_order": {"agree": 1, "disagree": 0}, "mean_difference": 0.45, "mean_absolute_difference_as_percent_of_the_mean_size": 7.4, "mean_absolute_difference_in_changes_between_members_as_percent_of_their_mean_size": 20.8}, "LC-ωPBE-D3(BJ) against ωB97M-V": {"on_each_member's_sign": {"agree": 2, "disagree": 0}, "on_each_pair's_order": {"agree": 1, "disagree": 0}, "mean_difference": 0.3, "mean_absolute_difference_as_percent_of_the_mean_size": 4.0, "mean_absolute_difference_in_changes_between_members_as_percent_of_their_mean_size": 3.8}, "CCSD(T) against ωB97M-V": {"on_each_member's_sign": {"agree": 2, "disagree": 0}, "on_each_pair's_order": {"agree": 1, "disagree": 0}, "mean_difference": 0.5, "mean_absolute_difference_as_percent_of_the_mean_size": 13.4, "mean_absolute_difference_in_changes_between_members_as_percent_of_their_mean_size": 37.7}}}, {"quantity": "the product's shortest bond from the centre to that ligand, in Å", "methods_and_checks": ["B3LYP-D4 in C-PCM water, with no outer waters. Each species' form was chosen by ωB97M-V, allowing for outer waters, and so needn't be its lowest without them, or in another method."], "members": [{"member": "fluoride, as HF", "note": "In [NbOF₂(OH)₂(H₂O)]⁻.", "B3LYP-D4": 1.987}, {"member": "peroxide, as H₂O₂", "note": "In [NbO(O₂)₂(H₂O)₂]⁻.", "B3LYP-D4": 1.996}]}]}